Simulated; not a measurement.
{"formula": "Mg4GaBi2", "space_group": "P1", "property": "orbital make-up of the electronic states", "method": {"name": "r²SCAN, with Löwdin's projections of the states", "program": "our DFT code", "known_error": "In our tests on 61 crystals, our DFT code and VASP agreed within 0.05 eV on a centre and 1 point on a share nine times in ten, but another choice of orbitals often changes a share by 10 to 60% of itself, and typically moves a centre by 0.1 eV, or by 0.3 for an early metal's d and 0.7 for a metal's p."}, "notes": ["Our DFT code projects the states on free atoms' orbitals, made orthogonal by Löwdin's method, and our own script averages over energy, so counts and shares are approximate.", "A shell's centre is the mean energy of the middle 80% of its filled states, over all its element's atoms, and its marks are the means around their 10% and 90% points. Its count includes its share of the bonds, so a formally empty shell has one too.", "Energies are from the Fermi level, and states are counted down to −17 eV. A shell may have gaps between its marks, so its centre is a mean and needn't be a level. Weight in a distant band can pull a mark far out, and the centre too.", "Densities of states are of both spins, and are converged to about 5%, except beside narrow peaks and in dips. Those at the Fermi level are averaged over about 0.1 eV, so beside a steep edge they take in its tail.", "The rest of the states lies in shells that aren't named, such as most elements' outer s, or in no orbital, as between the atoms. Most metals' empty p shells aren't projected on, so their neighbours' counts and shares take in part of that weight.", "These states are calculated without spin–orbit coupling, which would split Bi 6p."], "structure": {"cell": {"a": 6.565, "b": 7.532, "c": 8, "alpha": 110.78, "beta": 97.96, "gamma": 105.23}, "sites": [["Mg", "1a", 0, 0, 0], ["Mg", "1a", 0.0011, 0.2816, 0.3892], ["Mg", "1a", 0.0615, 0.7785, 0.3481], ["Mg", "1a", 0.2486, 0.6823, 0.9789], ["Mg", "1a", 0.4334, 0.5138, 0.2515], ["Mg", "1a", 0.5597, 0.1109, 0.9736], ["Mg", "1a", 0.6834, 0.5343, 0.9157], ["Mg", "1a", 0.7563, -0.0015, 0.5792], ["Ga", "1a", 0.7072, 0.8752, 0.2047], ["Ga", "1a", 0.9725, 0.3894, 0.0762], ["Bi", "1a", 0.2144, 0.2484, 0.7983], ["Bi", "1a", 0.4115, 0.7125, 0.6472], ["Bi", "1a", 0.4098, 0.1062, 0.3078], ["Bi", "1a", 0.8856, 0.6341, 0.6302]], "relaxed_in": "r²SCAN", "starting_structure": "a calculated one from the Alexandria database"}, "values": {"filled_shells": {"Ga 4s": {"electrons_per_atom": 1.6, "centre_eV": -6.36, "lower_mark_eV": -7.9, "upper_mark_eV": -2.5}, "Ga 4p": {"electrons_per_atom": 3.5, "centre_eV": -2.4, "lower_mark_eV": -5.5, "upper_mark_eV": -0.5}, "Bi 6s": {"electrons_per_atom": 1.9, "centre_eV": -11.12, "lower_mark_eV": -12.1, "upper_mark_eV": -6.7}, "Bi 6p": {"electrons_per_atom": 4.2, "centre_eV": -2.76, "lower_mark_eV": -5.1, "upper_mark_eV": -0.8}}, "states_at_the_fermi_level_per_eV_per_atom": 0.16, "mean_states_per_eV_per_atom_in_ranges_from_the_fermi_level": {"−1.5 to 0 eV": 0.4, "−0.3 to 0 eV": 0.24, "0 to 0.3 eV": 0.15, "0 to 1.5 eV": 0.34}, "shares_at_the_fermi_level_percent": {"Bi 6p": 49, "Ga 4p": 30, "Bi 6s": 2, "Ga 4s": 1, "the rest": 19}, "states_at_the_fermi_level_per_eV_per_atom_of_its_element": {"Ga 4s": 0.014, "Ga 4p": 0.32, "Bi 6s": 0.009, "Bi 6p": 0.26}}, "ground_state": {"method": "r²SCAN", "program": "our DFT code", "energy_above_hull_meV_per_atom": 144, "magnetic_order": "none"}, "notes_on_the_results": {"notes": ["Within 1.5 eV of the Fermi level the density of states, per eV and atom and averaged over about 0.1 eV, is highest (0.53) at −1.40 eV. Within 1.5 eV of the Fermi level it is lowest (0.13) at +0.10 eV."]}, "run_times": {"this_property": ["Our DFT code, r²SCAN single point with density of states (14 atoms, 180 k-points, 990-point k-mesh for the density of states): 3.2 min on 16 vCPUs (AMD EPYC)."]}}